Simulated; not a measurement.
{"formula": "LuC2", "space_group": "I4/mmm", "property": "relaxed structure and ground state", "method": {"name": "r²SCAN", "program": "VASP 6.6.1", "in_general": "The crystal is relaxed with density functional theory in VASP, a plane-wave PAW code, using r²SCAN, a meta-GGA functional, with spin. DFT starts from a learned potential's guess (PET-MAD or PET-OMat) where that lies near the starting structure, and from the starting structure too where the guess goes far. A few collinear magnetic orders are tried wherever a moment survives, and the relaxation keeps the starting symmetry unless such an order lowers it. All this is at 0 K, for perfectly ordered crystals, without zero-point energy, spin–orbit coupling, a Hubbard U or long-range dispersion forces. VASP gives the energies, forces and stresses, and our own optimiser moves the atoms and the cell, with the stress corrected for the finite cutoff."}, "values": {"volume_Å3_per_atom": 12.79, "density_g_per_cm3": 8.61, "formation_energy_eV_per_atom": -0.296, "cohesive_energy_eV_per_atom": 6.81, "band_gap_eV": 0.0, "magnetic_order": "none"}, "structure": {"cell": {"a": 3.566, "c": 6.033}, "sites": [["Lu", "2a", 0, 0, 0], ["C", "4e", 0, 0, 0.3924]], "relaxed_in": "r²SCAN", "starting_structure": "a calculated one from the Materials Project", "before_relaxation": {"space_group": "I4/mmm", "cell": {"a": 3.566, "c": 6.058}, "sites": [["Lu", "2a", 0, 0, 0], ["C", "4e", 0, 0, 0.3921]]}}, "notes_on_the_results": {"notes": ["Relaxed LuC₂: space group I4/mmm, 3 atoms in the primitive cell, 12.79 Å³ per atom, 8.61 g/cm³", "Neighbours: Lu has 10 C (2 at 2.37 and 8 at 2.60 Å) and 4 Lu at 3.57 Å. C has 1 C at 1.30 Å and 5 Lu (1 at 2.37 and 4 at 2.60 Å).", "Formation energy: −0.296 eV per atom, from hcp Lu (space group P6_3/mmc, ferromagnetic in r²SCAN, unlike the real metal; the moments lower it by about 25 meV per atom) and graphite (space group P6_3/mmc).", "Cohesive energy: 6.81 eV per atom, from free atoms. The elements' own are Lu 4.31, C 7.61. These all leave out spin–orbit coupling, which usually lowers a free atom's energy more than a bound one's, and so would probably lower the crystal's cohesive energy.", "Magnetism: no moments. No lower state came from starting with parallel spins.", "Band gap (r²SCAN): none, so it is a metal. The density of states at the Fermi level, averaged over about 0.1 eV, is 0.22 per eV per atom."]}, "run_times": {"this_calculation": ["VASP, r²SCAN single point, 3 runs (3 atoms, light settings): from 24 s (600 k-points) to 48 s (600 k-points, spin-polarised) on 4 vCPUs (Intel Xeon), summing to 1.7 min.", "The learned potential PET-OMat, finite-difference Hessian to precondition DFT's relaxation, 2 runs (3 atoms): 13 s each on 4 vCPUs (AMD EPYC).", "VASP, r²SCAN relaxation (3 atoms, 576 k-points, 2 steps): 85 s on 4 vCPUs (Intel Xeon).", "VASP, r²SCAN relaxation (3 atoms, 15×15×15 k-mesh, 2 steps): 2.4 min on 16 vCPUs (Intel Xeon).", "VASP, r²SCAN single point with band energies (3 atoms, 1,152 k-points, bands at 307 k-points): 2.0 min on 4 vCPUs (Intel Xeon).", "Together these used 60 vCPU-minutes."]}}